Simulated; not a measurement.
{"formula": "SiB6", "space_group": "Pm-3m", "property": "the elastic constants, and the bulk, shear and Young's moduli", "method": {"name": "small strains, starting from the crystal as relaxed in r²SCAN+rVV10", "program": "our DFT code", "run_in": "r²SCAN+rVV10", "as_run": ["Our DFT code strained the relaxed crystal, in r²SCAN+rVV10."], "by_quantity": ["elastic constant C₁₁, elastic constant C₁₂, elastic constant C₁₃, elastic constant C₃₃, elastic constant C₄₄, elastic constant C₆₆: r²SCAN+rVV10; from a calculation that gave no moduli"], "in_general": "The cell is strained slightly along each independent direction, its atoms are relaxed, and the elastic constants are read from the stresses, in the ground state's own method and magnetic order. The moduli are Hill's means for a dense polycrystal at 0 K. They say how a perfect crystal gives at first, and nothing of when it yields or breaks. Our DFT code, VASP or ABINIT gives the forces and stresses, and our own scripts fit the constants to them. Outside our DFT code they also relax the atoms, and they correct VASP's stress for its cutoff."}, "notes": ["Our DFT code strained the relaxed crystal, in r²SCAN+rVV10."], "caution": "Some of these results are doubtful; see the notes after them.", "values": {"bulk_modulus_in_GPa": null, "shear_modulus_in_GPa": null, "Young's_modulus_in_GPa": null}, "structure": {"cell": {"a": 4.126}, "sites": [["Si", "1a", 0, 0, 0], ["B", "6f", 0.2002, 0.5, 0.5]], "relaxed_in": "r²SCAN+rVV10", "starting_structure": "a calculated one from the Materials Project"}, "notes_on_the_results": {"notes": ["Elastic constants in GPa (atoms relaxed under strains of about 1%): C₁₁ = 421, C₁₂ = 23.5, C₄₄ = −13.7.", "The crystal is mechanically unstable, and has no moduli: the strain ε₆ lowers its energy."], "on_the_method": {"caveats": ["The crystal is mechanically unstable, and has no moduli: the strain ε₆ lowers its energy.", "This cubic structure comes from an early report, and calculations find it mechanically unstable. Real SiB₆ is a far larger, disordered orthorhombic crystal."]}}, "run_times": {"this_calculation": ["Our DFT code, r²SCAN+rVV10 relaxation in a fixed cell for the elastic constants, 2 runs (7 atoms, 16×16×16 k-mesh, 5 steps): 14 to 27 s each on 16 vCPUs."]}}